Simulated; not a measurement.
{"formula": "Sc2Pd3Ag3", "space_group": "P6_3/mmc", "property": "optical response and colour of a metal", "method": {"name": "r²SCAN", "program": "dft", "known_error": "In our tests on 21 metals, its reflectance near 633 nm missed the measured one by 4 percentage points in the median, but by 19 to 28 in copper, TiN and AuAl₂, and in an earlier test by 38 in VN."}, "notes": ["The spectrum is that of independent particles, without local fields or spin–orbit coupling. The free electrons' damping isn't calculated, but taken as 0.1 eV. The transitions between bands are smeared by 0.1 eV, and their lifetimes, which would smooth peaks and dips, are left out.", "A reflectance is a flat surface's at normal incidence, and the colour is that of its mirror reflection in daylight. They and ε are means over polarisations. The film is free-standing and has that mean ε, and the sunlight is AM1.5G. The sphere is far smaller than the wavelength, and a value for a range is a mean over photon energy.", "r²SCAN puts the filled d bands of Ag too high, so any transitions from them begin too low, in a true metal by some tenths of an eV.", "The lowest plasmon is taken as the first energy at which ε₁ rises through zero with an ε₂ under 2, or under 5 if that zero is sharp. The strongest peak of energy loss can lie far higher. Over 8 eV ε₁ often grazes zero, so the plasmon can be many eV wide, and another zero could have counted. Its energy hasn't been tested against measurement."], "values": {"unscreened_plasma_energy_of_free_electrons_eV": 2.62, "least_unscreened_plasma_energy_over_polarisations_eV": 2.48, "polarisation_of_plasmon_and_onset": "along c", "lowest_plasmon_eV": 9.52, "interband_onset_eV": null, "reflectance_percent": {"450 nm": 55, "550 nm": 59, "633 nm": 57, "650 nm": 57}, "permittivity_at_633_nm": {"ε1": 3.6, "ε2": 28}, "interband_ε2": {"0.5 eV": 62, "0.75 eV": 45, "1 eV": 29, "1.25 eV": 28, "1.5 eV": 27, "2 eV": 28, "3 eV": 14, "5 eV": 5.6}, "colour_CIELAB": {"L*": 81, "a*": -2, "b*": 3, "C*": 3}, "sunlight_absorbed_by_an_opaque_piece_percent": 42, "daylight_through_a_10_nm_film_percent": 17, "width_of_hyperbolic_range_eV": 0.0, "absorption_of_a_small_sphere_in_water_um2_per_um3": {"400 to 700 nm": 13, "700 to 1350 nm": 4.5}, "mean_interband_ε2_from_800_to_2500_nm": 37}, "structure": {"cell": {"a": 5.75, "c": 9.344}, "sites": [["Sc", "2a", 0, 0, 0], ["Sc", "2c", "1/3", "2/3", 0.25], ["Pd", "6g", 0.5, 0, 0], ["Ag", "6h", 0.8296, 0.6592, 0.25]], "relaxed_in": "r²SCAN", "starting_structure": "a calculated one, made by putting other elements into a structure from the Materials Project or the Crystallography Open Database and relaxing it with the learned potential PET-OMat"}, "ground_state": {"method": "r²SCAN", "program": "dft", "energy_above_hull_meV_per_atom": 57, "magnetic_order": "none"}, "notes_on_the_results": {"notes": ["The free electrons' plasma energy is 2.62 eV (2.5 across c and 2.9 along c). The plasmon is given for light polarised along c, where the crystal conducts best. That polarisation's ε₁ first rises through zero at 0.43 eV, but with an ε₂ of 61 that is too damped to count as a plasmon. The lowest zero that is sharp, or has little loss, is the plasmon at 9.52 eV.", "For light polarised along c, the ε₂ of the transitions between bands is already over 1 at 0.3 eV, the lowest energy that is looked at, so no onset is given. A clear window, in which it stays under 1 just above the plasmon, is looked for only where the plasmon lies under 5 eV.", "The absorption of a small sphere of it in water has no strong, clear peak between 0.5 and 5 eV, but rises to 94 μm² per μm³ by 5 eV. The sphere's plasmon needs ε₁ near −3.5 and a small ε₂.", "From 2.95 eV to 3.45 eV, ε₁ is negative for one polarisation and positive for another, and that is the widest of several such stretches. But to count as hyperbolic it has to be larger in size than ε₂ in both, and no such range is 0.05 eV wide. Within that stretch it comes nearest at 3.20 eV, where ε is −5.4 + 12i across c and 2.7 + 15i along c."]}, "run_times": {"this_property": ["r²SCAN single point with independent-particle optics (16 atoms, 320 k-points, 264 bands, k·p interpolation between the k-points): 2.9 min on 4 vCPUs (Intel Xeon)."]}}